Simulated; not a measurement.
{"formula": "RuGe", "space_group": "P2_13", "property": "point defect", "of": {"defect": "Si on Ge's site"}, "method": {"name": "HSE06 supercell at one k-point, with the atoms held where r²SCAN left them after a search in PBEsol, and corrected for its size", "program": "VASP 6.6.1, with our DFT code for the band gap and the permittivities, and pydefect 0.10.1 for the correction", "known_error": "This sort of defect wasn't checked systematically, but donors' levels deeper than 0.1 eV were 0.3 eV from measured ones on average, and anion vacancies' 0.5 eV."}, "notes": ["Charges from +2 to −2 were calculated, in a supercell of 64 atoms whose images lie 9.7 Å apart. There, at one mean-value k-point, away from Γ, VASP relaxed 13 defect structures with PBEsol, and then, with r²SCAN, the best at each charge that the defect held. A relaxation stops, often at its first step in the second functional, once it is predicted to gain under 4 meV more in the first or 8 meV in the second, and that gain is counted. One that runs out of steps may have up to 50 meV left. The size correction (after Kumagai and Oba) uses a static permittivity of 54, from our DFT code's perturbation theory with r²SCAN. That functional gives this crystal a direct gap of only 0.29 eV, so the permittivity is a rough one, from a coarse k-mesh that avoids the points of high symmetry.", "VASP then ran HSE06 on one of the defect's structures and on the perfect cell, with the atoms held. Those are the states that were stable in r²SCAN or might become so, and the hybrid hasn't tested any other charge. The valence-band top is the perfect cell's highest level, moved by r²SCAN's step from its k-point to the true top, and the gap of 0.6 eV is HSE06's by our DFT code.", "An electron that might trap itself beside it wasn't sought. Only the nearest neighbours are listed, so longer bonds may be left out.", "The remaining notes are on the crystal's structure and ground state.", "In an intermetallic compound, boride, carbide or silicide of a transition metal, the gap in r²SCAN can be too wide as well as too narrow."], "caution": "The crystal's structure or ground state is in some doubt; see the notes after the results.", "structure": {"cell": {"a": 4.854}, "sites": [["Ru", "4a", 0.3727, 0.3727, 0.3727], ["Ge", "4a", 0.6639, 0.6639, 0.6639]], "relaxed_in": "r²SCAN", "starting_structure": "a calculated one from the Materials Project"}, "values": {"host_band_gap_eV": 0.61, "stable_charges": [0], "transition_levels": []}, "ground_state": {"method": "r²SCAN", "program": "our DFT code", "energy_above_hull_meV_per_atom": 7, "magnetic_order": "none"}, "notes_on_the_results": {"notes": ["The defect is neutral at every Fermi level, with no level found in the gap. No positive state was found to be stable in the gap. No negative state was found to be stable in the gap.", "Counting from the valence-band top, the study from r²SCAN's energies, in the same gap, has no level in the gap.", "At a charge of 0, it has 7 Ru at 2.40 to 2.80 Å, where Ge had 7 Ru at 2.45 to 2.80 Å.", "The remaining notes are on the crystal's structure and ground state.", "Learned potentials relaxed some other structures of this formula and put them higher, and DFT didn't calculate them, so one may still be lower."]}, "run_times": {"this_property": ["Our DFT code, r²SCAN single point (8 atoms, 5×5×5 k-mesh): 4 s on 4 vCPUs (AMD EPYC 9R45).", "Our DFT code, HSE06 single point with band energies, 4 runs (8 atoms, 128 k-points): from 33 s (bands at 2 k-points) to 2.5 min (bands at 15 k-points) on 16 vCPUs (AMD EPYC), summing to 7.3 min.", "Our DFT code, r²SCAN single point with band energies (8 atoms, 250 k-points, bands at 4 k-points): 8 s on 4 vCPUs (AMD EPYC).", "Our DFT code, r²SCAN DFPT permittivity and Born charges with their ground state (8 atoms, 5×5×5 k-mesh): 4.9 min on 4 vCPUs (AMD EPYC).", "Our DFT code, r²SCAN DFPT Γ-point phonons with their ground state (8 atoms, 5×5×5 k-mesh): 17 min on 4 vCPUs (AMD EPYC).", "pydefect, finite-size charge corrections, 12 runs: 1 to 3 s each on 4 vCPUs (AMD EPYC), summing to 24 s.", "Its runs, timed or not, include those on the perfect crystal, and the semilocal search for the defect's structures."]}}